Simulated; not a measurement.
{"formula": "Y2IrZn", "space_group": "P2_1/m", "property": "Bader charges", "method": {"name": "r²SCAN, with Bader's analysis of the density", "program": "our DFT code", "known_error": "In our tests on over 100 crystals, our DFT code's and VASP's mean charges of an element differed by 0.01 e in the median, and by about 0.3 e at most, in perchlorates, where our DFT code's match a calculation with all the electrons."}, "notes": ["A Bader charge is not an oxidation state: in a salt it's usually smaller, and in an alloy it also counts how the atoms share the space.", "Our own script averages the atoms' charges, and gives any maximum of the density on a bond between two like atoms of a non-metal or metalloid to those atoms.", "Electrons between the atoms, as in an electride, count as an atom's unless the density has a maximum there.", "The values leave out spin–orbit coupling."], "caution": "The crystal's structure or ground state is in some doubt; see the notes after the results.", "structure": {"cell": {"a": 5.668, "b": 4.338, "c": 7.774, "beta": 111.33}, "sites": [["Y", "2e", 0.2112, 0.25, 0.4387], ["Y", "2e", 0.23, 0.25, 0.9202], ["Ir", "2e", 0.6401, 0.25, 0.2828], ["Zn", "2e", 0.6538, 0.25, 0.7858]], "relaxed_in": "r²SCAN", "starting_structure": "a calculated one from the Alexandria database"}, "values": {"mean_charges_e": {"Y": 1.59, "Ir": -2.35, "Zn": -0.83}, "mean_basin_volumes_Å3": {"Y": 16.6, "Ir": 32.7, "Zn": 23.1}}, "ground_state": {"method": "r²SCAN", "program": "our DFT code", "energy_above_hull_meV_per_atom": 9, "magnetic_order": "none"}, "notes_on_the_results": {"notes": ["The remaining notes are on the crystal's structure and ground state.", "Learned potentials relaxed some other structures of this formula and put them higher, and DFT didn't calculate them, so one may still be lower."]}, "run_times": {"this_property": ["Our DFT code, r²SCAN single point with Bader charges (8 atoms, 528 k-points): 15 s on 16 vCPUs (AMD EPYC)."]}}